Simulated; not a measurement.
{"material": "amorphous SiO₂/largely crystalline HfO₂ with an oxide layer of 50% Pa and 50% Ti, at 3.6×10¹⁴ cations/cm²", "family": "thinner and thicker dipole layers between amorphous silica and largely crystalline hafnia", "design": {"dopant": "Pa", "codopant": "Ti", "share": 50, "cations": 4}, "added_cations_1e14_per_cm2": {"Pa": 1.81, "Ti": 1.81}, "method": "Learned potentials made this structure. NEP89 quenched the two films, and PET-MAD relaxed them, and then, with every mass set to 25 u, melted the middle of the stack at 5000 K, held it at 3200 K for 4.5 ps, cooled it to 1400 K in 9 ps and then to 100 K, and relaxed it. r²SCAN at 500 eV (PAW, Γ point, dipole correction) then relaxed it for up to 12 steps, towards 0.12 eV/Å. Atoms tagged 0 stayed where the potentials put them, and those tagged 2 moved as one body. The undoped stacks' and crystalline oxides' values were calculated beforehand in the DFT code, with the same PAW files. A threshold shift is the vacuum step of a blank, which is the same stack with a layer of HfO₂, less this stack's. The blank's layer has as many cations as this one. What HSE06 adds to the blank is taken from a blank with eight. No cell was tested for whether bonds still join the silica to the hafnia.", "check_against_measurements": "At this dose the method failed its check. With La, Al and Y, mean shifts from the blank were 0.165 V off, where predicting no shift gives 0.166, though the three came out in the measured order. From the stack with no layer, which wasn't the check's zero, they were 0.05 V off. The measured values were interpolated or scaled from other doses, and the other elements and quantities are unchecked at this one. No measured shift was compared for Pa. Measured with Ti alone, in other stacks: about +0.25 V for 1 nm of its oxide (Maeng et al., Applied Physics Letters 96, 082905, 2010).", "limits": "There is no silicon channel, gate metal or fixed charge, and the layer was put at the interface by hand. The potentials have no explicit long-range electrostatics. PET-MAD's energies favour large dipoles more than r²SCAN's do, so it probably exaggerates differences between layers. The slab's free faces can set its gap. The melt's height is fixed by an assumed volume for each oxide, which the added thickness mostly repeats.", "note": "This is one small glass. Its step scatters from glass to glass by 0.6 to 1.2 V, depending on the layer, so only the mean of many is a prediction. A state's shares are as the DFT code divides it among the atoms, and another division would give other shares.", "zero_of_the_shifts": "The blank only adds HfO₂ to HfO₂, which should shift nothing, yet its vacuum step lies 0.21 ± 0.05 V from that of the stack with no layer, for an unknown cause. So the zero of these shifts is unsure by about that much, and those from the blank were mostly more negative than the measured ones. This layer's mean shift is negative from the blank and positive from the stack with no layer, so the calculation doesn't show which way it moves a threshold.", "threshold_shift_of_all_cells_V": {"mean": -0.113, "standard_error": 0.058, "cells": 128, "mean_from_the_stack_with_no_layer": 0.1}, "r2SCAN": {"vacuum_step_hafnia_less_silica_eV": -2.015, "slab_gap_eV": 3.323, "highest_filled_state_shares": {"O": 0.95, "Si": 0.01, "Hf": 0.02, "Pa": 0.0, "Ti": 0.01}, "lowest_empty_state_shares": {"O": 0.09, "Si": 0.0, "Hf": 0.0, "Pa": 0.9, "Ti": 0.0}, "threshold_shift_V": 0.672, "largest_force_left_eV_per_angstrom": 0.106, "dopants": {"Pa": {"effective_coordination_number": 5.29, "oxygen_bond_angstrom": 2.166, "share_of_its_oxygens_on_Si": 0.3, "share_of_its_oxygens_on_Hf": 0.6}, "Ti": {"effective_coordination_number": 4.08, "oxygen_bond_angstrom": 1.851, "share_of_its_oxygens_on_Si": 0.56, "share_of_its_oxygens_on_Hf": 0.44}}, "Si_O_Si_bridges": 43, "oxygens_on_one_Si": 10, "O_O_bonds": 0}, "structure_from_the_learned_potentials": {"cell_angstrom": [10.5, 10.5, 28.0], "elements": "O O O O O Si Si O Si Si Si O Si Si O O O Si O Si Si O O Si Si Si O O O O O Si O O O O O O O O Si O O O Si O O O O O O O O Si O O O Si Si O Si Si Si O Si O Si O O O O O Hf O O O Hf O Hf O O O O O O O Hf O O O Hf Hf O O O O Hf O O O O O O Hf Hf O Hf O Hf O O Hf O O Hf Hf O O Hf O Hf O Hf O Hf O Hf O O Hf O Hf O O Hf O O O O O O O Hf Hf O O Pa O O O Pa O O O Ti Ti O", "tags": "1010110000001111001011010011000100110011101000010101110010110100101101102112222212121122122122212121111111122221112221122112111222121212212112111111111111111", "positions_angstrom": [[9.84, 7.507, 10.663], [6.463, 9.793, 5.341], [8.596, 3.944, 14.15], [7.145, 3.904, 5.722], [0.015, 5.747, 14.889], [9.404, 0.786, 9.15], [5.062, 9.721, 6.179], [4.737, 3.018, 6.265], [2.286, 0.317, 6.259], [1.471, 7.931, 7.528], [6.609, 5.971, 8.614], [3.157, 4.156, 7.995], [2.222, 5.37, 12.113], [9.746, 6.01, 11.284], [1.29, 8.09, 9.088], [6.149, 4.103, 17.309], [5.326, 6.929, 8.24], [5.747, 4.28, 6.457], [2.924, 6.76, 12.561], [3.699, 2.698, 7.455], [0.428, 8.664, 10.308], [4.934, 2.771, 11.107], [3.79, 0.089, 5.623], [3.225, 0.374, 12.643], [8.681, 3.822, 6.29], [6.807, 9.943, 8.609], [10.151, 10.059, 9.954], [4.221, 7.943, 10.656], [4.597, 8.189, 6.07], [6.177, 4.528, 8.008], [0.676, 4.201, 8.634], [3.869, 1.971, 10.192], [8.748, 3.639, 7.91], [8.982, 10.395, 5.402], [0.634, 5.501, 11.917], [6.583, 6.357, 10.202], [1.889, 9.407, 6.971], [8.011, 6.479, 7.894], [9.746, 2.229, 9.839], [7.762, 0.656, 9.154], [2.173, 4.103, 9.31], [4.516, 2.015, 8.674], [4.122, 1.429, 13.491], [9.978, 0.842, 7.618], [9.97, 1.032, 6.003], [5.452, 10.163, 7.719], [8.366, 7.775, 5.579], [2.388, 2.641, 9.995], [2.732, 6.909, 7.276], [1.614, 8.746, 11.419], [0.962, 0.732, 5.395], [3.652, 9.306, 12.884], [3.516, 0.608, 11.028], [3.105, 8.186, 11.819], [9.45, 2.54, 5.643], [2.49, 1.681, 7.133], [2.479, 4.369, 13.376], [7.912, 9.303, 5.92], [5.858, 7.762, 10.742], [6.485, 9.015, 9.898], [9.066, 6.73, 6.634], [9.164, 5.464, 14.073], [4.341, 6.862, 6.93], [4.889, 5.607, 6.025], [0.794, 0.858, 14.414], [9.337, 5.275, 5.952], [9.715, 3.726, 9.196], [6.182, 7.775, 12.342], [0.046, 7.358, 6.964], [2.645, 5.085, 10.53], [9.223, 4.876, 10.232], [7.828, 9.237, 7.554], [9.529, 9.427, 21.119], [3.909, 5.788, 18.849], [8.073, 9.023, 14.098], [0.142, 0.677, 20.839], [6.861, 7.677, 22.21], [5.71, 2.427, 22.649], [4.27, 2.425, 21.129], [2.901, 9.419, 22.591], [1.197, 7.594, 16.896], [0.457, 5.928, 22.655], [1.44, 2.248, 15.025], [5.71, 5.93, 22.649], [9.2, 7.69, 16.923], [8.824, 0.135, 16.68], [6.862, 4.178, 22.215], [2.9, 5.922, 22.603], [9.364, 9.414, 18.953], [0.143, 4.176, 20.842], [9.527, 2.428, 21.121], [2.506, 7.63, 18.472], [2.864, 0.676, 20.644], [5.39, 4.175, 20.833], [2.901, 2.418, 22.608], [5.942, 9.803, 15.417], [9.528, 5.928, 21.118], [1.252, 4.408, 16.687], [0.458, 2.425, 22.659], [6.917, 1.238, 12.907], [6.27, 0.989, 17.822], [1.484, 9.571, 18.435], [8.726, 4.652, 16.788], [5.012, 2.305, 16.999], [10.417, 5.93, 17.034], [6.509, 7.766, 16.921], [0.007, 9.268, 17.043], [5.391, 7.674, 20.823], [4.273, 5.923, 21.128], [2.867, 7.663, 20.643], [8.149, 2.431, 22.587], [7.943, 7.698, 18.506], [6.798, 9.349, 18.813], [4.092, 2.521, 18.896], [1.61, 7.673, 22.228], [1.608, 4.172, 22.235], [8.118, 4.177, 20.63], [9.269, 5.916, 18.954], [5.284, 6.143, 17.372], [8.117, 0.681, 20.63], [6.858, 0.678, 22.212], [6.722, 6.065, 18.8], [2.637, 0.726, 18.584], [8.149, 9.428, 22.579], [2.456, 4.087, 18.42], [8.74, 2.453, 18.889], [8.071, 0.564, 18.533], [2.865, 4.165, 20.651], [0.459, 9.425, 22.656], [4.274, 9.424, 21.121], [8.841, 6.087, 12.598], [1.61, 0.673, 22.23], [1.401, 5.853, 18.678], [0.146, 7.678, 20.834], [7.903, 4.327, 18.515], [5.71, 9.427, 22.642], [8.15, 5.931, 22.582], [4.014, 7.793, 17.147], [8.12, 7.675, 20.627], [7.895, 6.225, 14.847], [3.993, 9.497, 19.048], [5.388, 0.677, 20.827], [6.922, 4.32, 15.188], [5.305, 9.52, 17.425], [5.818, 3.984, 13.561], [3.84, 0.617, 16.946], [6.454, 7.801, 14.442], [9.738, 1.076, 14.049], [3.554, 3.7, 16.428], [0.896, 10.224, 15.559], [7.772, 0.571, 14.697], [5.449, 5.935, 15.363], [1.504, 2.341, 18.572], [6.473, 2.286, 15.496], [5.52, 2.424, 12.798], [2.116, 3.852, 15.154], [1.679, 0.558, 13.084]]}, "structure_after_r2SCAN": {"cell_angstrom": [10.5, 10.5, 28.0], "elements": "O O O O O Si Si O Si Si Si O Si Si O O O Si O Si Si O O Si Si Si O O O O O Si O O O O O O O O Si O O O Si O O O O O O O O Si O O O Si Si O Si Si Si O Si O Si O O O O O Hf O O O Hf O Hf O O O O O O O Hf O O O Hf Hf O O O O Hf O O O O O O Hf Hf O Hf O Hf O O Hf O O Hf Hf O O Hf O Hf O Hf O Hf O Hf O O Hf O Hf O O Hf O O O O O O O Hf Hf O O Pa O O O Pa O O O Ti Ti O", "tags": "1010110000001111001011010011000100110011101000010101110010110100101101102112222212121122122122212121111111122221112221122112111222121212212112111111111111111", "positions_angstrom": [[9.716, 7.618, 10.608], [6.463, 9.793, 5.341], [8.293, 3.946, 14.106], [7.145, 3.904, 5.722], [-0.113, 5.582, 14.688], [9.386, 0.823, 9.139], [5.062, 9.721, 6.179], [4.737, 3.018, 6.265], [2.286, 0.317, 6.259], [1.471, 7.931, 7.528], [6.609, 5.971, 8.614], [3.157, 4.156, 7.995], [2.183, 5.487, 12.019], [9.696, 6.09, 11.146], [1.26, 8.087, 9.089], [5.752, 4.345, 17.06], [5.326, 6.929, 8.24], [5.747, 4.28, 6.457], [2.916, 6.84, 12.513], [3.699, 2.698, 7.455], [0.381, 8.709, 10.276], [4.78, 2.874, 11.09], [3.79, 0.089, 5.623], [3.121, 0.465, 12.589], [8.681, 3.822, 6.29], [6.807, 9.943, 8.609], [10.15, 10.117, 9.939], [4.184, 8.024, 10.621], [4.597, 8.189, 6.07], [6.177, 4.528, 8.008], [0.676, 4.201, 8.634], [3.812, 1.986, 10.159], [8.748, 3.639, 7.91], [8.982, 10.395, 5.402], [0.636, 5.728, 11.721], [6.553, 6.373, 10.203], [1.889, 9.407, 6.971], [8.011, 6.479, 7.894], [9.725, 2.258, 9.846], [7.748, 0.675, 9.14], [2.168, 4.11, 9.292], [4.516, 2.015, 8.674], [3.945, 1.57, 13.431], [9.978, 0.842, 7.618], [9.97, 1.032, 6.003], [5.452, 10.163, 7.719], [8.366, 7.775, 5.579], [2.331, 2.636, 9.954], [2.732, 6.909, 7.276], [1.558, 8.796, 11.398], [0.962, 0.732, 5.395], [3.569, 9.402, 12.866], [3.472, 0.62, 10.982], [3.062, 8.274, 11.781], [9.45, 2.54, 5.643], [2.49, 1.681, 7.133], [2.258, 4.506, 13.313], [7.912, 9.303, 5.92], [5.815, 7.786, 10.698], [6.489, 9.025, 9.891], [9.066, 6.73, 6.634], [8.961, 5.413, 13.919], [4.341, 6.862, 6.93], [4.889, 5.607, 6.025], [0.588, 1.05, 14.212], [9.337, 5.275, 5.952], [9.715, 3.736, 9.175], [6.136, 7.87, 12.296], [0.046, 7.358, 6.964], [2.673, 5.092, 10.496], [9.197, 4.938, 10.122], [7.828, 9.237, 7.554], [9.122, 9.704, 20.878], [3.519, 6.082, 18.624], [7.92, 9.374, 14.036], [-0.266, 0.954, 20.598], [6.453, 7.953, 21.969], [5.302, 2.704, 22.408], [3.862, 2.702, 20.888], [2.494, 9.695, 22.35], [0.821, 7.809, 16.654], [0.05, 6.204, 22.414], [1.082, 2.503, 14.821], [5.302, 6.207, 22.408], [8.823, 7.934, 16.706], [8.559, 0.491, 16.471], [6.454, 4.454, 21.974], [2.492, 6.198, 22.362], [8.96, 9.684, 18.706], [-0.265, 4.452, 20.601], [9.119, 2.704, 20.881], [2.148, 7.895, 18.232], [2.456, 0.952, 20.403], [4.982, 4.452, 20.592], [2.493, 2.694, 22.367], [5.748, 10.063, 15.206], [9.12, 6.204, 20.877], [0.697, 4.493, 16.703], [0.05, 2.701, 22.418], [6.759, 1.511, 12.745], [5.927, 1.34, 17.472], [1.101, 9.804, 18.219], [8.337, 4.926, 16.602], [4.55, 2.594, 16.68], [10.069, 6.153, 16.942], [6.14, 8.03, 16.72], [-0.354, 9.51, 16.827], [4.983, 7.95, 20.583], [3.865, 6.2, 20.888], [2.46, 7.94, 20.402], [7.741, 2.708, 22.346], [7.551, 7.982, 18.28], [6.409, 9.67, 18.539], [3.699, 2.767, 18.63], [1.202, 7.949, 21.987], [1.2, 4.449, 21.994], [7.71, 4.454, 20.389], [8.87, 6.184, 18.734], [4.895, 6.404, 17.147], [7.71, 0.958, 20.389], [6.45, 0.954, 21.971], [6.319, 6.334, 18.57], [2.26, 0.97, 18.344], [7.741, 9.704, 22.339], [2.052, 4.312, 18.236], [8.346, 2.736, 18.669], [7.674, 0.862, 18.286], [2.457, 4.442, 20.41], [0.051, 9.702, 22.415], [3.867, 9.7, 20.88], [8.765, 5.975, 12.429], [1.202, 0.95, 21.989], [1.018, 6.149, 18.502], [-0.262, 7.954, 20.593], [7.48, 4.583, 18.288], [5.302, 9.704, 22.401], [7.742, 6.208, 22.341], [3.654, 8.071, 16.898], [7.712, 7.952, 20.386], [7.764, 6.376, 14.584], [3.625, 9.78, 18.794], [4.98, 0.954, 20.586], [6.56, 4.59, 14.977], [4.936, 9.82, 17.14], [5.606, 4.373, 13.261], [3.458, 0.875, 16.676], [6.376, 8.076, 14.364], [9.553, 1.241, 13.759], [3.075, 4.085, 16.273], [0.634, 10.472, 15.415], [7.601, 0.95, 14.498], [5.254, 6.237, 15.15], [1.121, 2.552, 18.442], [5.937, 2.59, 15.103], [5.312, 2.68, 12.801], [1.517, 4.186, 15.008], [1.556, 0.661, 12.976]]}, "run_times": ["melt and quench of 2 cells with the learned potential PET-MAD, 64 runs (157 atoms): 2,881 to 5,072 s each on 4 vCPUs (AMD EPYC, Intel Xeon).", "r²SCAN relaxation, 128 runs (157 atoms): 194 to 1,286 s each on 16 vCPUs (AMD EPYC, Intel Xeon).", "HSE06 single point, 4 runs (157 atoms): 409 to 692 s each on 16 vCPUs (AMD EPYC)."]}